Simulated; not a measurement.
{"formula": "In3S4", "space_group": "Fd-3m", "property": "a calculation that gave no result", "of": {"calculation": "a search for hops in a learned potential", "settings": {"ion": "S", "by": "interstitial"}}, "method": {"name": "a search for hops in a learned potential, for the crystal as relaxed in r²SCAN", "program": "UPET 0.3.1, and the DFT code"}, "notes": ["The remaining notes are on the crystal's structure and ground state.", "A real form can lie above another if it is made at high pressure or temperature. DFT can also misrank two forms, as r²SCAN puts rutile above anatase, and hcp Co above bcc."], "caution": "The crystal's structure or ground state is in some doubt; see the notes after the results.", "structure": {"origin_choice": 2, "cell": {"a": 11.052}, "sites": [["In", "8a", 0.125, 0.125, 0.125], ["In", "16d", 0.5, 0.5, 0.5], ["S", "32e", 0.2585, 0.2585, 0.2585]], "relaxed_in": "r²SCAN", "starting_structure": "a calculated one from the Materials Project"}, "ground_state": {"method": "r²SCAN", "program": "dft", "energy_above_hull_meV_per_atom": 74, "magnetic_order": "none"}, "notes_on_the_results": {"notes": ["No barrier is given for interstitial S, since the search in the learned potential failed to reach the saddle of a hop that may decide the barrier, and a second search, in PET-OMat, gave no sound path either. So DFT had no sound path to calculate. The search ran in the learned potential PET-MAD, in a supercell of 56 atoms that repeats every 11.1 Å, with the crystal's lattice held. The interstitial and its saddles were then relaxed again in a cell of 224 atoms (19.1 Å), whose energies are given. The interstitial can rest in several forms. Form A is at (0.00, 0.21, 0.25), with 2 In at 2.42 to 2.47 Å and 5 S at 2.79 to 3.22 Å (1 atom of In has moved 1.3 Å). Form B, which is as low, is a pair of S atoms 2.01 Å apart that share one S site (2 atoms of In have moved up to 1.7 Å). Energies are counted from the interstitial's lowest form. The interstitial's lowest hop is one from form A to form A, of 0.81 Å along ⟨100⟩, with its saddle at 0.74 eV in the smaller cell. A saddle that is given only for the smaller cell couldn't be followed into the larger. Of 8 candidate hops, 1 was followed to a saddle. Halfway along, and roughly relaxed by the potential in the smaller cell, one hop whose saddle wasn't reached lies at 0.56 eV. The search broke down there, so that is no result. Its band had its highest image at 23.96 eV when given up, which is no result either. The search was then repeated with PET-OMat as the potential. As the potential relaxes them, without DFT, the hops that it followed to a saddle cross the crystal in all three directions at 0.96 eV, which is at best an upper limit. That figure doesn't count as a value. Halfway along, and roughly relaxed by the potential in the smaller cell, one hop whose saddle wasn't reached lies at 0.87 eV. The search broke down there, so that is no result. Its band had its highest image at 1.43 eV when given up, which is no result either. Every barrier, place, length and energy here, but the perfect crystal's, comes from structures that the learned potential relaxed and DFT didn't. Fixed settings of the search for hops, unless a run says otherwise: BFGS relaxes the defect's forms to 0.015 eV/Å or for 150 steps, whichever comes first. Each hop is first relaxed halfway along, in up to 5 of the roomiest ways past the atoms in between. Only hops that may bear on a barrier, and a few more, get a band, by one of those ways. Another way gets one only if its middle lies below that band's top, so a lower way can be missed. A band starts with 5 to 9 images between its ends, and has springs of 1 eV/Å² and the improved tangent. FIRE moves it to 0.3 eV/Å or for 25 steps, and then, with its top image climbing and looser limits for the others, to 0.04 eV/Å or for 80 steps. A band that passes a resting place is split there. A top image that hasn't settled is then moved on its own, by BFGS. A hop is given up if its ends relax to other places, if over 0.12 eV/Å is left on its top image, or if an atom jumps over 2.2 Å between images. In a larger cell BFGS relaxes each form and saddle to 0.01 eV/Å or for 110 steps, with a saddle kept from moving along its band. Any band still running 120 minutes into the search is stopped, and so is any relaxation at 180 minutes. Within one search, any second potential only recalculates the energies, with no atom moved, and its figures aren't given here.", "The remaining notes are on the crystal's structure and ground state.", "Another structure of this formula, one from Alexandria in space group R-3m, lies 17 meV per atom below the crystal."]}, "run_times": {"this_calculation": ["The learned potential PET-MAD, relaxations and nudged elastic bands for an interstitial's hops, then single points of the smaller cell in PET-OMat (57 atoms, at least 1 path, minima and saddles relaxed again with 225 atoms): 10 min on 16 vCPUs (Intel Xeon).", "The learned potential PET-OMat, relaxations and nudged elastic bands for an interstitial's hops, then single points of the smaller cell in PET-MAD (57 atoms, at least 2 paths, minima and saddles relaxed again with 225 atoms): 18 min on 16 vCPUs (Intel Xeon).", "Together these used 7.4 vCPU-hours."]}}